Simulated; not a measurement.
{"formula": "Ba3Gd2P4S16", "space_group": "Pbcn", "property": "the band gap in LAK, TASK, mTASK or HLE17, semilocal stand-ins for a hybrid", "method": {"name": "a meta-GGA made for gaps, starting from the crystal as relaxed in r²SCAN", "program": "VASP 6.6.1", "settings": {"functional": "LAK"}, "run_in": "LAK", "in_general": "Each meta-GGA is self-consistent on the ground state's structure and magnetic order, without spin–orbit coupling. Against measured gaps, our mean signed errors for s–p semiconductors and for insulators over 4.5 eV were: TASK +0.1 and −0.5 eV, mTASK +0.4 and +0.5, LAK −0.2 and −2.4, HLE17 −0.3 and −1.7, and r²SCAN −0.6 and −2.5. All were low for oxides with empty d shells, and TASK averaged −0.7 in oxides and fluorides. VASP gives the levels, and our own scripts find the band edges. Any check in GPAW calls Libxc through a wrapper of our own for LAK and HLE17, and makes some of its PAW files afresh.", "caveats": ["In an insulator, potentials of this kind put the f levels of Gd too near the Fermi level. So a real gap that involves them usually comes out too small, and is often missing where the shell holds electrons."]}, "notes": ["In an insulator, potentials of this kind put the f levels of Gd too near the Fermi level. So a real gap that involves them usually comes out too small, and is often missing where the shell holds electrons."], "values": {"band_gap_in_LAK_in_eV": 2.91, "excess_of_the_least_direct_gap_over_the_band_gap_in_LAK_in_eV": 0.01}, "structure": {"cell": {"a": 19.313, "b": 10.374, "c": 12.767}, "sites": [["Ba", "4c", 0, 0.1173, 0.25], ["Ba", "8d", 0.2275, 0.2109, 0.608], ["Gd", "8d", 0.0737, 0.3718, 0.8876], ["P", "8d", 0.1033, 0.4959, 0.1399], ["P", "8d", 0.131, 0.0616, 0.9518], ["S", "8d", 0.0176, 0.3881, 0.1004], ["S", "8d", 0.0323, 0.118, 0.9146], ["S", "8d", 0.0694, 0.32, 0.6686], ["S", "8d", 0.1464, 0.0687, 0.1117], ["S", "8d", 0.1497, 0.1158, 0.3948], ["S", "8d", 0.1526, 0.434, 0.2684], ["S", "8d", 0.1682, 0.4938, 0.5152], ["S", "8d", 0.1922, 0.2058, 0.8872]], "relaxed_in": "r²SCAN", "starting_structure": "a measured one from the Crystallography Open Database"}, "notes_on_the_results": {"notes": ["Band gap in LAK, by VASP, on the structure and in the magnetic order that r²SCAN gave: 2.91 eV, indirect, from Γ to a point near k = (0.04, 0.21, 0.21). At their nearest, the two edges' k-points lie 0.16 Å⁻¹ apart. The least direct gap is 2.92 eV, at a point near k = (0, 0, 0.17). Here k is in the reciprocal axes of the conventional cell.", "Band gap in r²SCAN itself, by our DFT code in the ground state: 2.59 eV, direct, at Γ.", "Moments within atomic spheres in LAK: Gd 6.99 μB (r²SCAN has 6.98)."]}, "run_times": {"this_calculation": ["VASP, LAK ground state and band-edge search, including its r²SCAN start (100 atoms, 4 k-points, spin-polarised): 16 h on 60 vCPUs (AMD EPYC)."]}}